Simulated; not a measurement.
{"compound": "Ni(tmeda)(C8H4F3O2S)2", "formula": "C22H24F6N2NiO4S2", "g_per_mol": 617.2, "ligands_with_charges_guessed_from_their_bond_lengths": {"tmeda": "CN(C)CCN(C)C, bound by 2 N", "C8H4F3O2S": "O=C(C=C([O-])C(F)(F)F)c1cccs1, bound by 2 O"}, "crystal": "The start is a measured structure (at 293 K, Malandrino et al., 2006, doi:10.1039/b511317b; COD 7006482). As it's used here, it's in P2_1/c and is made of molecules, with 4 C22H24F6N2NiO4S2 in a primitive cell.", "method": "Plane-wave PAW DFT in VASP 6.6.1, at 520 eV, without spin–orbit coupling. rev-vdW-DF2 relaxed the crystal, with its cell and in its starting symmetry unless a mode at Γ proved clearly unstable, and the free molecule. r²SCAN-D4, r²SCAN+rVV10 and, in all but the dearest crystals, PBE0-D4 are single points on those structures. The compound is taken to stay this crystal and to evaporate whole: melting, other crystal forms, the loss of a ligand and decomposition weren't calculated, so a value doesn't show that it can be sublimed. Each molecule is in a cube that keeps it over 9 Å from its images, with a dipole correction. The crystal's k-mesh is 2×1×1 for its energies, in a primitive cell of 11.5×15.0×15.1 Å, and repeats over at least 10.5 Å for its relaxation. PBE0's exact exchange is cut off at 7 Å in both phases. No larger or smaller molecule was tried in the vapour. Its vibrations weren't calculated, so it has no vapour pressure, and the crystal's stability is untested.", "known_errors": ["In a check against measurements, rev-vdW-DF2 met our marks for enthalpies and temperatures, but missed our mark for changes between like compounds. They're mostly halides, carbonyls, cyclopentadienyls and β-diketonates, with no amide or alkoxide. Some vibrations, single points and gases' shapes were redone after its first scores.", "On 69 measured crystals the enthalpy's mean error was 13% in rev-vdW-DF2, 13% in r²SCAN-D4, 19% in r²SCAN+rVV10 and 11% in PBE0-D4, with biases of +8%, +3%, +17% and +3%. Part of that is the measurements', as two of one compound differ by 13% on average, in the 39 that have several. In rev-vdW-DF2 the change between 92 like pairs was off by 14 kJ/mol (81% of its mean size), with the right sign in 40 of the 53 changes of 10 kJ/mol or more.", "On 29, the kelvins at which a measured pressure is reached were off by 8%, 12%, 8% and 12%, in that order of methods, and the pressures by a mean 1.0, 1.6, 1.0 and 1.7 powers of ten. For the 16 metal-organics, hypothetical packings included, log10 of the calculated pressure over the measured one averaged +1.2, +1.9, +0.1 and +2.4, and 9 M(acac)3's entropies of sublimation were 12 to 20% too high, which r²SCAN+rVV10's high enthalpies offset.", "Hypothetical packings were off by 24% in 25 enthalpies and 15% in 6 temperatures, in rev-vdW-DF2. The worst temperature, ZrBr4's, was off by -44%.", "A second DFT program, our DFT code, repeated 44 early crystals' static energies on the same structures. It differed by a mean 1.5% in r²SCAN+rVV10, but was always lower in rev-vdW-DF2: by 4 to 7% for compounds with carbon, and by up to 18% for halides.", "In small crystals, 680 eV (six tested) or finer grids (five) moved the static energies by 0.6% at most. Another 3 Å on the least vacuum and the mesh's least repeat (eleven) moved them by up to 0.3%, or 2% in SbI3. A larger cell for the vibrations moved six crystals' entropies by up to 1.6%, and their lowest optical modes by up to 7%, but in 39 whose first cell had forces of over 0.04 eV/Å it moved the entropy by up to 6%, and in 17 of those a low mode by 10 to 58%. ", "For a random 30 early molecules of over 35 atoms, a longer search of the gas's shapes, from another seed, gained at most 0.6 kJ/mol (0.3% of the static energy). "], "spin": {"net_unpaired_electrons": "2", "about": "The lowest that was found in r²SCAN, for the molecule in its starting shape. It's held in both phases, with the crystal's molecules parallel.", "others_in_kJ_per_mol_above_it": {"0": 175}}, "sublimation": [{"change": "Ni(tmeda)(C8H4F3O2S)2, crystal → Ni(tmeda)(C8H4F3O2S)2, gas", "static_energy_kJ_per_mol": {"rev-vdW-DF2": 159.1, "r²SCAN-D4": 150.9, "r²SCAN+rVV10": 172.3, "PBE0-D4": 145.4, "range": "26.9 kJ/mol, 17% of their mean size"}, "enthalpy_at_298_K_kJ_per_mol_guessed_as_2RT_less": {"rev-vdW-DF2": 154.1, "r²SCAN-D4": 145.9, "r²SCAN+rVV10": 167.4, "PBE0-D4": 140.5, "range": "26.9 kJ/mol, 18% of their mean size"}}], "parts_of_the_first_static_energy_kJ_per_mol": {"parting_the_rigid_molecules_in_rev-vdW-DF2": 172.2, "their_relaxing_in_the_gas_in_rev-vdW-DF2": -13.2, "the_D4_term_of_r²SCAN-D4": 93.6, "the_D4_term_of_PBE0-D4": 147.0}, "in_rev-vdW-DF2": {"mean_bonds_Å": {"measured": {"Ni–O": 2.022, "Ni–N": 2.156}, "relaxed_crystal": {"Ni–O": 2.024, "Ni–N": 2.16}, "gas": {"Ni–O": 2.019, "Ni–N": 2.14}}, "crystal": {"density_g_per_cm3": 1.575, "short_contacts_between_molecules_Å": {"F···H": 2.35, "C···H": 2.75, "F···C": 3.01}, "space_group": "P2_1/c", "hall_symbol": "-P 2ybc", "cell_Å_and_degrees": [11.507, 15.102, 14.992, 90.0, 91.839, 90.0], "fractional_sites": "Ni 0.3367 0.5841 0.2362; S 0.1443 0.4210 0.9868; S 0.9809 0.7113 0.3439; F 0.1701 0.8555 0.1908; F 0.1734 0.8560 0.0444; F 0.3346 0.8777 0.1240; F 0.3432 0.3168 0.4084; F 0.1576 0.2924 0.3785; F 0.2831 0.2830 0.2721; O 0.2606 0.5348 0.1225; O 0.1833 0.6152 0.2899; O 0.3303 0.7091 0.1872; O 0.3320 0.4604 0.2870; N 0.4313 0.6388 0.3494; N 0.5069 0.5585 0.1839; C 0.0925 0.4177 0.8785; C 0.8507 0.7050 0.3956; C 0.0922 0.5003 0.8393; C 0.8288 0.6209 0.4268; C 0.1336 0.5670 0.8983; C 0.9196 0.5611 0.4091; C 0.2016 0.6756 0.0617; C 0.1403 0.4712 0.3474; C 0.2122 0.5814 0.0605; C 0.1170 0.5625 0.3315; C 0.1648 0.5345 0.9822; C 0.0094 0.6002 0.3639; C 0.2584 0.7296 0.1240; C 0.2422 0.4293 0.3237; C 0.2340 0.8293 0.1200; C 0.2548 0.3305 0.3458; C 0.3781 0.7203 0.3840; C 0.4449 0.5748 0.4233; C 0.5245 0.6147 0.1048; C 0.5220 0.4648 0.1583; C 0.5444 0.6604 0.3105; C 0.5906 0.5829 0.2574; H 0.0640 0.3552 0.8490; H 0.7965 0.7637 0.4003; H 0.0634 0.5125 0.7705; H 0.7506 0.6029 0.4618; H 0.1414 0.6364 0.8797; H 0.9191 0.4917 0.4290; H 0.1462 0.7067 0.0105; H 0.0753 0.4317 0.3804; H 0.2927 0.7044 0.4103; H 0.3664 0.7684 0.3295; H 0.4340 0.7492 0.4383; H 0.5001 0.6032 0.4781; H 0.4831 0.5128 0.4001; H 0.3587 0.5599 0.4493; H 0.6116 0.6024 0.0777; H 0.5168 0.6848 0.1224; H 0.4575 0.5987 0.0533; H 0.4559 0.4479 0.1064; H 0.5093 0.4221 0.2164; H 0.6100 0.4539 0.1322; H 0.5300 0.7181 0.2669; H 0.6085 0.6798 0.3637; H 0.6033 0.5244 0.3005; H 0.6766 0.5995 0.2309"}, "gas": {"Ni(tmeda)(C8H4F3O2S)2": {"search": "The learned potential OrbMol-v2 relaxed 24 shaken starts, with any groups turned, and no other isomer tried. DFT relaxed the shape that it has in the crystal's start, and the potential's lowest. The second ended lower, by 0.4 kJ/mol.", "ligand_atoms_at_bonding_distance": "Ni has 2 N and 4 O", "dipole_D_in_r²SCAN": 0.22, "structure_Å": "Ni -0.494 -0.892 1.012; S -1.486 3.169 -1.182; S 3.061 -0.327 -2.043; F -0.321 -2.825 -3.908; F -1.334 -4.109 -2.443; F 0.820 -3.718 -2.258; F 0.933 3.929 2.656; F -1.119 3.177 2.871; F 0.447 2.508 4.259; O -1.312 0.490 -0.216; O 1.316 -0.484 0.209; O -0.712 -2.284 -0.431; O -0.223 0.596 2.346; N 0.316 -2.383 2.317; N -2.383 -1.345 1.913; C -1.449 4.196 -2.549; C 4.135 0.648 -2.947; C -1.248 3.498 -3.723; C 4.252 1.921 -2.426; C -1.124 2.108 -3.502; C 3.456 2.100 -1.272; C -0.845 -0.695 -2.240; C 1.433 1.758 1.035; C -1.137 0.474 -1.486; C 1.790 0.705 0.148; C -1.232 1.765 -2.163; C 2.743 0.961 -0.929; C -0.673 -1.948 -1.664; C 0.488 1.614 2.043; C -0.376 -3.142 -2.582; C 0.197 2.818 2.950; C 1.215 -3.304 1.593; C 1.064 -1.768 3.430; C -3.230 -2.140 1.004; C -3.111 -0.117 2.289; C -0.884 -3.098 2.804; C -2.008 -2.120 3.117; H -1.575 5.269 -2.427; H 4.630 0.242 -3.826; H -1.191 3.971 -4.703; H 4.886 2.694 -2.860; H -0.958 1.380 -4.296; H 3.404 3.032 -0.710; H -0.726 -0.609 -3.317; H 1.902 2.731 0.910; H 2.060 -2.730 1.192; H 0.676 -3.759 0.754; H 1.594 -4.092 2.274; H 1.456 -2.551 4.108; H 0.428 -1.075 3.991; H 1.905 -1.194 3.017; H -4.193 -2.386 1.494; H -2.721 -3.061 0.702; H -3.426 -1.551 0.097; H -2.487 0.491 2.954; H -4.067 -0.370 2.789; H -3.317 0.463 1.379; H -1.196 -3.794 2.010; H -0.645 -3.704 3.702; H -1.683 -1.400 3.883; H -2.885 -2.664 3.524"}}}, "run_times": ["r²SCAN single point on a molecule, to choose its spin, in VASP, 2 runs (61 atoms): 192 to 198 s each on 16 vCPUs (AMD EPYC).", "rev-vdW-DF2 relaxation of a crystal and its cell in VASP (244 atoms): 5,857 s on 32 vCPUs (AMD EPYC).", "single points on a crystal, up to r²SCAN+rVV10, in VASP (244 atoms): 3,348 s on 32 vCPUs (AMD EPYC).", "single points on a crystal, up to PBE0, in VASP (244 atoms): 14,896 s on 32 vCPUs (Intel Xeon).", "rev-vdW-DF2 single point on a molecule in its crystal's shape, in VASP (61 atoms): 1,732 s on 16 vCPUs (AMD EPYC).", "a search of a molecule's shapes, with the learned potential OrbMol-v2 (61 atoms): 223 s on 8 vCPUs (AMD EPYC).", "rev-vdW-DF2 relaxation of a molecule in VASP, 2 runs (61 atoms): 4,284 to 7,026 s each on 16 vCPUs (AMD EPYC).", "single points on a molecule, up to r²SCAN+rVV10, in VASP (61 atoms): 3,180 s on 16 vCPUs (Intel Xeon).", "single points on a molecule, up to PBE0, in VASP (61 atoms): 5,343 s on 16 vCPUs (AMD EPYC)."]}